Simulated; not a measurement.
{"formula": "Sn8Bi", "space_group": "I4/mmm", "property": "plasma frequency and Fermi velocity", "method": {"name": "r²SCAN", "program": "The DFT code and BoltzTraP2 26.3.1", "known_error": "In our tests on 28 metals, its plasma frequencies missed the measured ones by 13% in the median and were mostly too high, most of all in the magnets Fe and FeSn, at 1.7 and 2.6 times the measured."}, "notes": ["BoltzTraP2 interpolated the bands from 10640 irreducible k-points. The sums over the Fermi surface are at 300 K, without spin–orbit coupling. The plasma frequency is Drude's, unscreened. All electrons are taken to have one mean free path λ, which isn't calculated. Correlations that make electrons heavier are left out.", "The remaining notes are on the crystal's structure and ground state.", "r²SCAN puts grey tin, the reference for Sn, about 0.1 eV per atom too far below white tin, the metal (against the real difference in Mehl et al., arXiv:2010.07168). So a metal's formation energy can be about 0.1 eV too high for each Sn atom, as our fit to measured intermetallics also finds, with a wide scatter. That changes its energy above the hull only where elemental Sn is a competing phase."], "structure": {"cell": {"a": 12.221, "c": 3.343}, "sites": [["Sn", "8h", 0.3306, 0.3306, 0], ["Sn", "8i", 0.3336, 0, 0], ["Bi", "2a", 0, 0, 0]], "relaxed_in": "r²SCAN", "starting_structure": "a calculated one from the Alexandria database"}, "values": {"plasma_frequency_eV": 9.41, "rms_fermi_velocity_1e5_m_per_s": 13.4, "resistivity_times_mean_free_path_1e-16_ohm_m2": 7.81, "lowest_plasma_frequency_eV": 8.95, "highest_plasma_frequency_eV": 10.26, "resistivity_times_mean_free_path_along_best_axis_1e-16_ohm_m2": 6.45, "resistivity_times_mean_free_path_along_worst_axis_1e-16_ohm_m2": 8.72}, "ground_state": {"method": "r²SCAN", "program": "dft", "energy_above_hull_meV_per_atom": 233, "magnetic_order": "none"}, "notes_on_the_results": {"notes": ["The plasma frequency is 8.95 eV in the ab plane and 10.26 along c, with a root mean square of 9.41. On their own k-mesh, these sums have 0.52 states per eV and atom at the Fermi level.", "The resistivity times λ is 8.72 × 10⁻¹⁶ Ω m² in the ab plane and 6.45 along c, with a harmonic mean of 7.81."]}, "run_times": {"this_property": ["r²SCAN single point with band energies (9 atoms, 192 k-points, bands at 48 k-points): 23 s on 4 vCPUs (AMD EPYC).", "r²SCAN single point with band energies, 18 runs (9 atoms, 192 k-points): from 11 s (bands at 110 k-points) to 55 s (bands at 1,773 k-points) on 16 vCPUs (AMD EPYC), summing to 9.3 min.", "BoltzTraP2, band interpolation and Boltzmann transport, 5 runs (9 atoms, 9 bands): from 14 s (48 irreducible k-points) to 25 s (560 irreducible k-points) on 4 vCPUs (AMD EPYC), summing to 96 s.", "BoltzTraP2, band interpolation and Boltzmann transport, 2 runs (9 atoms, 9 bands): 84 s (3,878 irreducible k-points) and 11 min (10,640 irreducible k-points) on 32 vCPUs (AMD EPYC).", "Together these used 9.0 vCPU-hours."]}}